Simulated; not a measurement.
{"formula": "Ba2TaAs3", "space_group": "Cmce", "property": "electric field gradients and quadrupole couplings", "method": {"name": "r²SCAN+rVV10", "program": "dft", "known_error": "In our tests on 74 crystals, 83 quadrupole couplings of various elements lay typically 10% from the measured ones, and within 25% four times in five, though small ones can be far off."}, "notes": ["The gradients are for atoms at rest. Vzz is the tensor's principal value of largest size. A coupling is the size of eQVzz/h, for the isotope's tabulated quadrupole moment Q (Stone, IAEA, INDC(NDS)-0833, 2021). A site's number counts its element's sites in the structure's order.", "Spin–orbit coupling is left out, which can move the gradients at and beside Ta. In our tests it moved some heavy elements' by next to nothing, and Bi's in Bi₂Se₃ by over half."], "caution": "The crystal's structure or ground state is in some doubt; see the notes after the results.", "values": {"sites": {"Ba1": {"Vzz_1e21_V_per_m2": -8.65, "asymmetry": 0.14, "isotope": "137Ba", "quadrupole_coupling_size_MHz": 49.4, "highest_NQR_line_MHz": 24.8}, "Ba2": {"Vzz_1e21_V_per_m2": -5.49, "asymmetry": 0.17, "isotope": "137Ba", "quadrupole_coupling_size_MHz": 31.3, "highest_NQR_line_MHz": 15.7}, "Ta": {"Vzz_1e21_V_per_m2": 16.3, "asymmetry": 0.57, "isotope": "181Ta", "quadrupole_coupling_size_MHz": 1253, "highest_NQR_line_MHz": 259}, "As1": {"Vzz_1e21_V_per_m2": -12.8, "asymmetry": 0.33, "Vzz_axis": "at 22° to its shortest bond (to Ta)", "isotope": "75As", "quadrupole_coupling_size_MHz": 96.1, "highest_NQR_line_MHz": 48.9}, "As2": {"Vzz_1e21_V_per_m2": -11.8, "asymmetry": 0.59, "Vzz_axis": "towards a neighbouring Ta", "isotope": "75As", "quadrupole_coupling_size_MHz": 88.7, "highest_NQR_line_MHz": 46.9}, "As3": {"Vzz_1e21_V_per_m2": -13.2, "asymmetry": 0.7, "Vzz_axis": "towards a neighbouring Ta", "isotope": "75As", "quadrupole_coupling_size_MHz": 99.3, "highest_NQR_line_MHz": 53.6}}}, "structure": {"cell": {"a": 7.089, "b": 13.721, "c": 15.904}, "sites": [["Ba", "8f", 0, 0.0478, 0.1572], ["Ba", "8f", 0, 0.1428, 0.5718], ["Ta", "8f", 0, 0.243, 0.8401], ["As", "8e", 0.25, 0.3225, 0.25], ["As", "8f", 0, 0.0829, 0.3659], ["As", "8f", 0, 0.1484, 0.9676]], "relaxed_in": "r²SCAN+rVV10", "starting_structure": "a guess, made by putting other elements into another crystal's structure, and relaxing or resizing it with learned potentials"}, "ground_state": {"method": "r²SCAN+rVV10", "program": "dft", "energy_above_hull_meV_per_atom": 19, "magnetic_order": "none"}, "notes_on_the_results": {"notes": ["By Löwdin's projections, As1's p orbital along the axis of Vzz holds 1.28 electrons, and the two across it 1.28 each on average; As2's p orbital along the axis of Vzz holds 1.33 electrons, and the two across it 1.31 each on average; As3's p orbital along the axis of Vzz holds 1.32 electrons, and the two across it 1.27 each on average. These counts move charge from anions to cations, so they compare only between sites with like neighbours, and to about 0.03 electron. In our tests an imbalance of under 0.2 electron followed the gradient poorly.", "The remaining notes are on the crystal's structure and ground state.", "The crystal lies 19 meV per atom above another structure of this formula, one built by analogy with a form of Ba₂TiAs₃, in space group Cmcm.", "In r²SCAN+rVV10, a gap as narrow as this crystal's is often half the real one, or less."]}, "run_times": {"this_property": ["r²SCAN+rVV10 single point with electric field gradients (24 atoms, 81 k-points): 23 s on 16 vCPUs (AMD EPYC).", "r²SCAN+rVV10 single point (24 atoms, 81 k-points): 58 s on 16 vCPUs (Intel Xeon).", "Together these used 22 vCPU-minutes."]}}